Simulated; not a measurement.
{"formula": "Ca10Al6Ge9", "space_group": "R-3m", "property": "Bader charges", "method": {"name": "r²SCAN, with Bader's analysis of the density", "program": "our DFT code", "known_error": "In our tests on over 100 crystals, our DFT code's and VASP's mean charges of an element differed by 0.01 e in the median, and by about 0.3 e at most, in perchlorates, where our DFT code's match a calculation with all the electrons."}, "notes": ["Sites are numbered by element in the order of the structure's list, and are given only where an element's atoms differ by 0.05 e or more.", "A Bader charge is not an oxidation state: in a salt it's usually smaller, and in an alloy it also counts how the atoms share the space.", "Our own script averages the atoms' charges, and gives any maximum of the density on a bond between two like atoms of a non-metal or metalloid to those atoms."], "caution": "The crystal's structure or ground state is in some doubt; see the notes after the results.", "structure": {"cell": {"a": 13.879, "c": 21.024}, "sites": [["Ca", "3a", 0, 0, 0], ["Ca", "3b", 0, 0, 0.5], ["Ca", "18f", 0.2917, 0, 0], ["Ca", "18g", 0.2916, 0, 0.5], ["Ca", "18h", 0.098, 0.902, 0.2464], ["Al", "18h", 0.0705, 0.9295, 0.6445], ["Al", "18h", 0.096, 0.904, 0.8733], ["Ge", "18h", 0.1065, 0.8935, 0.0978], ["Ge", "18h", 0.1082, 0.8918, 0.4038], ["Ge", "18h", 0.1344, 0.8656, 0.7558]], "relaxed_in": "r²SCAN", "starting_structure": "a calculated one from the Materials Project"}, "values": {"mean_charges_e": {"Ca": 1.36, "Al": 1.31, "Ge": -2.38}, "charges_of_unlike_sites_e": {"Ca1": 1.43, "Ca2": 1.41, "Ca3": 1.38, "Ca4": 1.36, "Ca5": 1.31, "Al1": 1.04, "Al2": 1.57, "Ge1": -2.4, "Ge2": -2.44, "Ge3": -2.3}, "mean_basin_volumes_Å3": {"Ca": 14.9, "Al": 13.2, "Ge": 39.6}}, "ground_state": {"method": "r²SCAN", "program": "our DFT code", "energy_above_hull_meV_per_atom": 0, "magnetic_order": "none"}, "notes_on_the_results": {"notes": ["The remaining notes are on the crystal's structure and ground state.", "In r²SCAN, a gap as narrow as this crystal's is often half the real one, or less."]}, "run_times": {"this_property": ["Our DFT code, r²SCAN single point with Bader charges (50 atoms, 50 k-points): 27 s on 16 vCPUs (AMD EPYC)."]}}